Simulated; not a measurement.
{"formula": "TlTmTe2", "space_group": "R-3m", "property": "infrared spectrum", "method": {"name": "r²SCAN+rVV10, from the harmonic vibrations at Γ and the Born charges, with the response to a field in r²SCAN", "program": "our DFT code", "known_error": "In our tests of r²SCAN on 200 measured infrared and Raman lines of 41 crystals, half of the frequencies were within 1.6% and nine in ten within 7%, soft ones worst, but no intensity was compared with a measurement; none of those tests used our PAW files with 4f in the core."}, "notes": ["By symmetry, the optical modes are A1g + Eg, seen in Raman spectra alone; and 2A2u + 2Eu, seen in infrared spectra alone.", "Only a few kinds of bond are examined in naming a mode's motion, so it may also stretch others.", "The lines are at their harmonic, transverse frequencies. Stability away from Γ wasn't calculated. Intensities are areas, averaged over directions and for a mole of the formula as it's written. A relative one has the largest as 100, and is null where symmetry forbids the line. Brackets give the direction of the field that is absorbed. Only the main shares of the kinetic energy are given.", "The values leave out spin–orbit coupling.", "The remaining notes are on the crystal's structure and ground state.", "Tm is calculated as trivalent, with its 4f electrons held in the core, so their moment and levels are left out. Its PAW file is pslibrary's, regenerated with an added f projector that was set by agreement with VASP.", "Tm's empty 4f level may really lie below the conduction band, and narrow the gap.", "Without spin–orbit coupling, a narrow gap in r²SCAN+rVV10 of a compound of Sb, Te, Hg or Tl can be too wide as well as too narrow.", "With spin–orbit coupling a gap in r²SCAN+rVV10 is usually too narrow, so it needn't be nearer the real one than the gap without.", "The ground state's values with spin–orbit coupling are our DFT code's without it, plus the changes that VASP finds in r²SCAN, since our DFT code can't add it with our PAW files that hold 4f electrons in the core."], "caution": "The crystal's structure or ground state is in some doubt; see the notes after the results.", "structure": {"cell": {"a": 4.355, "c": 24.28}, "sites": [["Tl", "3a", 0, 0, 0], ["Tm", "3b", 0, 0, 0.5], ["Te", "6c", 0, 0, 0.2373]], "relaxed_in": "r²SCAN+rVV10", "starting_structure": "a calculated one from the Materials Project"}, "values": {"infrared_active_lines": 4, "strongest_line_cm-1": 107, "its_intensity_km_per_mol": 487, "total_intensity_km_per_mol": 738, "highest_polar_longitudinal_frequency_cm-1": 161, "lines": [{"frequency_cm-1": 44, "symmetry": "Eu (⊥ c)", "relative_intensity": 5, "raman_active": false, "kinetic_energy": "Tl 67%, Tm 18%, Te 15%"}, {"frequency_cm-1": 63, "symmetry": "A2u (∥ c)", "relative_intensity": 24, "raman_active": false, "kinetic_energy": "Tl 65%, Te 30%"}, {"frequency_cm-1": 98, "symmetry": "Eg", "relative_intensity": null, "raman_active": true, "kinetic_energy": "Te 100%"}, {"frequency_cm-1": 107, "symmetry": "Eu (⊥ c)", "relative_intensity": 100, "raman_active": false, "kinetic_energy": "Tm 55%, Te 44%", "motion": "stretches Tm–Te"}, {"frequency_cm-1": 122, "symmetry": "A1g", "relative_intensity": null, "raman_active": true, "kinetic_energy": "Te 100%"}, {"frequency_cm-1": 142, "symmetry": "A2u (∥ c)", "relative_intensity": 23, "raman_active": false, "kinetic_energy": "Tm 68%, Te 30%", "motion": "stretches Tm–Te"}]}, "ground_state": {"method": "r²SCAN+rVV10", "program": "our DFT code", "energy_above_hull_meV_per_atom": 0, "magnetic_order_without_4f_moments": "none"}, "notes_on_the_results": {"notes": ["The Born charges, as means over directions and each element's atoms, are 2.27 for Tl, 3.71 for Tm and −2.99 for Te. A line's dipole needn't follow from the mean Born charges, since their principal values run from 1.76 to 3.29 for Tl and from 2.66 to 4.23 for Tm.", "The remaining notes are on the crystal's structure and ground state.", "The ground state's band edges weren't searched for again with spin–orbit coupling, so its gap with that may be too wide."]}, "run_times": {"this_property": ["Our DFT code, r²SCAN+rVV10 finite-difference Γ-point phonons with their ground state (4 atoms, 108 k-points): 51 s on 16 vCPUs (AMD EPYC).", "Our DFT code, r²SCAN DFPT permittivity and Born charges with their ground state (4 atoms, 108 k-points, 864-point k-mesh for the field's response in a reduced basis, 1,176-point k-mesh for the sum of the electric susceptibility): 1.9 min on 4 vCPUs (AMD EPYC).", "Together these used 21 vCPU-minutes."]}}